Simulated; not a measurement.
{"formula": "TbPO4", "space_group": "I4_1/amd", "property": "how the gap and the moments change with volume and pressure", "method": {"name": "a calculation under pressure, starting from the crystal as relaxed in LDA", "program": "our DFT code", "run_in": "LDA", "as_run": ["Our DFT code calculated the response to pressure, in LDA."], "in_general": "The crystal is held at 2% less and more volume, or 1% if its gap is narrow, with its shape and atoms relaxed, in the ground state's own method and magnetic order. The gap is that method's own, and not a hybrid's. No slope counts where the two sides differ widely, as when another band edge or spin state takes over. Our DFT code or VASP gives each cell's forces, stress, moments and levels. Our DFT code relaxes the atoms, and our own scripts do so for VASP, whose stress they correct for its cutoff. They also choose the cells and take differences.", "caveats": ["Our PAW files hold the 4f electrons of Tb in the core, as those of a trivalent ion, so its 4f moments and levels are left out unless a method treats that shell by name."]}, "notes": ["Our DFT code calculated the response to pressure, in LDA."], "structure": {"origin_choice": 2, "cell": {"a": 6.837, "c": 5.98}, "sites": [["Tb", "4a", 0, 0.75, 0.125], ["P", "4b", 0, 0.25, 0.375], ["O", "16h", 0, 0.0742, 0.2147]], "relaxed_in": "LDA", "starting_structure": "a measured one from the Crystallography Open Database"}, "values": {"gap's_slope_with_the_logarithm_of_the_volume_in_eV": -3.94, "gap's_slope_with_pressure_in_meV_per_GPa": 24.0, "least_direct_gap's_slope_with_the_logarithm_of_the_volume_in_eV": -7.57, "growth_of_the_moments_for_1%_more_volume_in_%": null, "bulk_modulus_under_hydrostatic_pressure_in_GPa": 165}, "notes_on_the_results": {"notes": ["Under pressure: with 2% less and more volume (steps of 0.02 in ln V), and the shape and atoms relaxed, the pressure changes by +3.48 and −3.10 GPa, which is a bulk modulus of 165 GPa. Each 1% of volume changes a by 0.40% and c by 0.19%.", "The LDA gap changes by +78 meV when squeezed and by −80 meV when stretched, so dE/d ln V is −3.94 eV and dE/dP is 24.0 meV per GPa.", "The least direct gap changes by +152 meV when squeezed and by −151 meV when stretched, so its dE/d ln V is −7.57 eV and its dE/dP is 46.0 meV per GPa."]}, "run_times": {"this_calculation": ["Our DFT code, LDA relaxation in a fixed cell, 5 runs (12 atoms, 256 k-points): from 9 s (1 step) to 30 s (4 steps) on 4 vCPUs (AMD EPYC), summing to 1.7 min.", "Our DFT code, LDA single point with band energies, 3 runs (12 atoms, 4×4×4 k-mesh): from 7 s (bands at 40 k-points) to 8 s (bands at 39 k-points) on 4 vCPUs (AMD EPYC), summing to 23 s.", "Together these used 8.3 vCPU-minutes."]}}